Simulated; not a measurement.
{"film": "amorphous silicon oxycarbide with 9% C and no H", "guest": "Ti", "charge": "+1", "method": "Plane-wave PAW DFT in our DFT code, at Γ, in fixed periodic cells with one added atom of the guest. Many starts were proposed by a learned potential, and r²SCAN found every structure here, with a cutoff of 330 eV, coarse grids and a held total spin. Energies are single points at those structures, with a free spin and the program's search for lower electronic states, in r²SCAN, r²SCAN+rVV10 and PBEsol at 570 eV, and in HSE06 and DD-PBE0 at 510 eV. (The cutoffs are smooth, and the program's warnings quote their upper ends, 10% higher.) Another method may prefer another site, spin or path than r²SCAN's. DD-PBE0 is PBE0 with 1/ε∞ of exact exchange, here 0.39. A full shell with a wide gap was tested for a magnetic state only in r²SCAN. There is no spin–orbit coupling, and no thermal or zero-point term. A cell's highest filled and lowest empty Kohn–Sham levels are given where they lie at the guest, shifted for its images, which can put them outside the gap.", "cells": "The film is modelled by 5 periodic cells, with no surface, which were chosen from 12 for a low energy and a wide gap. Each was built from chosen groups, with no dangling bond, by Wooten, Winer and Weaire's bond switching on our own rough springs, at a chosen 2.3 g/cm³, so its chemistry is assumed, and a deposited film has more defects. The learned potential PET-MAD-S 1.6 then relaxed each, with or without a brief anneal, and kept whichever of 50 or more local disturbances lowered it, and r²SCAN+rVV10 relaxed it to zero stress. This record uses 3 of them.", "check_against_measurements": "This film and charge haven't been checked. In the method's main check, which it missed, singly charged ions' barriers in SiO₂ and As₂Se₃ were about a quarter too low. Six looser comparisons were from 56% too low to 31% too high, and four disputed or doubtful measurements were missed by factors of 2 to 9.", "known_errors": "Cells' barriers scatter by a median 21% of their mean. A missed chain leaves a barrier too high, and a missed site too low. Searched twice as hard from another seed, 11 barriers under 2.8 eV moved by a mean of 7% (37% at worst). Higher ones are usually too high: 11 moved by a mean of 12% (39% at worst), mostly downwards. The RPA, at r²SCAN's structures, differed from 113 full shells' barriers by a mean of 4%, and VASP's r²SCAN from 14 barriers by 1%. In cells four times as large, 9 barriers at charge +1 moved by a mean of 1.4%, and 3 other saddles weren't found again. Real films have rarer and deeper traps, and other defects, than a few small cells do.", "film_alone": {"atoms_in_a_cell": {"Si": 42, "C": 10, "O": 64}, "density_g_per_cm3": 2.38, "r²SCAN_permittivity_at_Γ_as_a_median_of_three_cells": {"static": 4.67, "optical": 2.57}, "gap_at_Γ_eV": {"r²SCAN": 5.34, "r²SCAN+rVV10": 5.29, "PBEsol": 4.69, "HSE06": 6.15, "DD-PBE0": 8.11}}, "definitions": "A cell's barrier is the highest top on the lowest chain of hops found that takes the guest from its lowest site to a site at least 10 Å away, and counts from the lowest site. The search, in r²SCAN, pulled the guest from the low sites in many directions, ran elastic bands between some of them, converged the saddles that mattered, and relaxed to both sides of each. The other methods were run only at the first site and r²SCAN's one or two highest tops, so they can miss their own highest. It's that atom's own barrier, with no field and no other defect. The charge is the whole cell's, and the barrier has no correction for its images. The film's strain energy is that of its atoms as they stand, with the guest taken away, over the untouched film. Its lasting change compares the last site with the first, each emptied and relaxed. Two of the film's atoms count as bonded up to 0.33 Å over their covalent radii's sum, unless both are Si, Ge, B or P and they share two or more N, O or C neighbours. A bond is listed as broken or made only if their distance also changes by over 0.5 Å, and a metal's contacts with metals, Si or Ge aren't listed.", "this_charge's_mean_energy_over_the_stablest_at_mid-gap_eV": {"r²SCAN": 0.15, "HSE06": 0.0}, "mean_barrier_eV": {"r²SCAN": 2.95, "r²SCAN+rVV10": 2.94, "PBEsol": 3.11, "HSE06": 2.85, "DD-PBE0": 2.74}, "methods_spread_percent_of_r²SCAN's": 13, "methods_agree_on_the_cells'_order": false, "rates": {"about": "log₁₀ of the rate a second of such a move, from each method's mean barrier, with an assumed prefactor of 10¹³ a second, no field, and the film and the charge unchanged. An error of 0.2 eV is 1.5 powers of ten at 400 °C.", "100 °C": {"r²SCAN": -26.8, "r²SCAN+rVV10": -26.7, "PBEsol": -29.0, "HSE06": -25.5, "DD-PBE0": -24.0, "r²SCAN's_slowest_and_fastest_cells": [-27.2, -26.2]}, "400 °C": {"r²SCAN": -9.1, "r²SCAN+rVV10": -9.0, "PBEsol": -10.3, "HSE06": -8.3, "DD-PBE0": -7.5, "r²SCAN's_slowest_and_fastest_cells": [-9.3, -8.7]}}, "by_cell": {"cell 1": {"search": "13 paths that a learned potential proposed, 481 pulls (47 of them drawing together atoms of the film that had lost a bond) and 38 bands met 161 sites and 57 converged saddles, in 16,126 force calls, of which the last 7,343 gained little or nothing.", "barrier_eV": {"r²SCAN": 2.97, "r²SCAN+rVV10": 2.97, "PBEsol": 3.28, "HSE06": 2.9, "DD-PBE0": 2.74}, "r²SCAN": {"lowest_site": {"film's_bonds_changed": {"broken": {"Si–O": 2}, "made": {"Si–Si": 1}}, "neighbours_Å": "O 1.78, O 1.79, O 2.08, O 2.29", "guest's_Bader_charge_e": 1.94, "cell's_moment_μB": 1.0, "guest's_Hirshfeld_moment_μB": 0.92, "highest_filled_level": {"over_the_film's_valence_edge_eV": 0.98, "share_on_the_guest": 0.82}, "lowest_empty_level": {"over_the_film's_valence_edge_eV": 2.94, "share_on_the_guest": 0.77}, "film's_strain_energy_eV": 8.05, "atoms_within_3.6_Å_of_the_guest_xyz": "O 1.56 -0.20 0.82; O -1.13 -1.09 0.86; O -1.36 0.58 -1.46; O -0.24 2.27 -0.08; Si -1.78 2.04 -0.70; O -2.58 1.53 0.60; Si 2.07 -0.52 2.35; Si -2.05 -1.21 2.21; O 1.78 1.99 -2.15; Si -2.18 -0.20 -2.69; O 0.83 -0.64 3.39; Si 0.04 3.38 1.17"}, "highest_top": {"distance_from_the_lowest_site_Å": 1.3, "film's_bonds_changed_since_then": {"broken": {"Si–Si": 1}, "made": {"Si–O": 1}}, "neighbours_Å": "O 1.90, O 2.21, O 2.22, O 2.29, O 2.65", "guest's_Bader_charge_e": 1.56, "cell's_moment_μB": 3.0, "guest's_Hirshfeld_moment_μB": 1.8, "lowest_empty_level": {"over_the_film's_valence_edge_eV": 3.86, "share_on_the_guest": 0.43}, "film's_strain_energy_eV": 5.35, "atoms_within_3.6_Å_of_the_guest_xyz": "O 0.14 -0.86 1.69; O -2.08 -0.09 -0.73; O 0.83 1.42 -1.49; O -1.15 1.91 0.50; O 2.39 1.05 0.46; Si -2.62 1.33 0.01; Si 2.08 2.17 -0.69; Si 0.96 -1.12 3.04; O -1.30 1.58 -2.82; Si -0.91 2.85 1.87; O 0.51 2.46 2.50; Si 0.18 2.16 -2.83"}, "hops": [{"top_eV": 2.97, "neighbours_at_the_top_Å": "O 1.90, O 2.21, O 2.22, O 2.29, O 2.65", "next_site_eV": 1.1, "neighbours_there_Å": "O 1.88, O 2.21, O 2.21, O 2.29, O 2.68", "guest_moves_Å": 1.4, "film's_largest_move_Å": 2.2, "lesser_sites_passed": 2}, {"top_eV": 2.05, "neighbours_at_the_top_Å": "O 2.19, O 2.22, O 2.35, O 2.36, O 2.49", "next_site_eV": 0.66, "neighbours_there_Å": "O 1.78, O 2.16, O 2.35, Si 2.63", "guest_moves_Å": 1.0, "film's_largest_move_Å": 1.9}, {"top_eV": 2.14, "neighbours_at_the_top_Å": "O 1.87, O 1.90, Si 2.36, O 2.61", "next_site_eV": 1.25, "neighbours_there_Å": "O 1.75, O 2.15, O 2.17, Si 2.48", "guest_moves_Å": 4.4, "film's_largest_move_Å": 1.0, "lesser_sites_passed": 2}, {"top_eV": 2.31, "neighbours_at_the_top_Å": "O 2.13, O 2.17, O 2.35, O 2.63, O 2.78", "next_site_eV": 1.67, "neighbours_there_Å": "O 1.87, O 2.02, O 2.08, O 2.19, O 2.25", "guest_moves_Å": 1.1, "film's_largest_move_Å": 1.2}, {"top_eV": 2.43, "neighbours_at_the_top_Å": "O 2.04, O 2.05, O 2.10, O 2.23, O 2.79, O 2.85", "next_site_eV": 1.62, "neighbours_there_Å": "O 2.01, O 2.27, O 2.38, O 2.40, O 2.41, O 2.42", "guest_moves_Å": 3.9, "film's_largest_move_Å": 1.1, "lesser_sites_passed": 4}, {"top_eV": 2.35, "neighbours_at_the_top_Å": "O 2.22, O 2.45, O 2.45", "next_site_eV": 1.92, "neighbours_there_Å": "O 2.26, O 2.35, O 2.40, O 2.40, O 2.66", "guest_moves_Å": 4.9, "film's_largest_move_Å": 0.9, "lesser_sites_passed": 3}], "film's_bonds_changed_at_the_end": {"broken": {"Si–Si": 1}, "made": {"Si–O": 2}}, "lasting_change_in_the_film_eV": 0.0}}, "cell 2": {"search": "11 paths that a learned potential proposed, 668 pulls (101 of them drawing together atoms of the film that had lost a bond) and 23 bands met 229 sites and 59 converged saddles, in 22,597 force calls, of which the last 7,740 gained little or nothing.", "barrier_eV": {"r²SCAN": 2.96, "r²SCAN+rVV10": 2.96, "PBEsol": 2.98, "HSE06": 2.9, "DD-PBE0": 2.76}, "r²SCAN": {"lowest_site": {"film's_bonds_changed": {"broken": {"Si–C": 1, "Si–O": 1}}, "neighbours_Å": "O 1.80, O 2.18, C 2.18, O 2.20, O 2.21, O 2.37", "guest's_Bader_charge_e": 1.89, "cell's_moment_μB": 1.0, "guest's_Hirshfeld_moment_μB": 0.91, "highest_filled_level": {"over_the_film's_valence_edge_eV": 1.67, "share_on_the_guest": 0.82}, "lowest_empty_level": {"over_the_film's_valence_edge_eV": 3.09, "share_on_the_guest": 0.56}, "film's_strain_energy_eV": 6.98, "atoms_within_3.6_Å_of_the_guest_xyz": "O 1.20 -1.21 0.59; O -1.44 -1.58 -0.39; C -0.57 0.21 -2.09; O -0.30 1.23 1.80; O 1.34 1.53 -0.85; O -1.72 1.61 -0.22; Si -0.86 -1.54 -2.12; Si -1.16 2.43 1.03; Si 0.62 1.51 -2.40; Si -2.20 0.99 -1.69; Si 1.72 -2.75 0.59; Si 1.16 1.45 2.73; Si -3.08 -1.42 0.03; O 1.98 2.32 1.61; Si 2.32 2.55 0.03"}, "highest_top": {"distance_from_the_lowest_site_Å": 3.2, "film's_bonds_changed_since_then": {"broken": {"Si–O": 1}, "made": {"Si–C": 1, "Si–O": 2}}, "neighbours_Å": "O 2.00, O 2.09, O 2.25, O 2.26, O 2.57", "guest's_Bader_charge_e": 1.58, "cell's_moment_μB": 1.0, "guest's_Hirshfeld_moment_μB": 1.72, "lowest_empty_level": {"over_the_film's_valence_edge_eV": 3.42, "share_on_the_guest": 0.82}, "film's_strain_energy_eV": 4.74, "atoms_within_3.6_Å_of_the_guest_xyz": "O -0.61 1.28 -1.40; O -1.24 -1.33 -1.02; O 2.08 0.87 0.13; O 1.32 -0.48 -1.77; O 1.73 -1.55 1.11; Si 2.23 0.86 -1.53; Si 2.71 -0.21 1.21; Si -2.20 -0.31 -2.12; O -3.00 0.59 -0.98; O 0.11 -3.26 -0.07; Si -0.64 -2.85 -1.46; Si 0.03 2.26 -2.52; Si 1.66 -3.03 0.35; O 2.31 0.42 2.61; O 1.65 2.11 -2.28; Si 1.91 -1.93 -2.24"}, "hops": [{"top_eV": 1.26, "neighbours_at_the_top_Å": "O 1.88, O 2.05, O 2.09, C 2.27, O 2.29, O 2.30", "next_site_eV": 0.89, "neighbours_there_Å": "O 1.92, O 1.98, O 2.06, O 2.08, O 2.40, C 2.40", "guest_moves_Å": 1.3, "film's_largest_move_Å": 3.3, "lesser_sites_passed": 3}, {"top_eV": 2.71, "neighbours_at_the_top_Å": "O 1.84, O 1.88, O 2.17, O 2.17, Si 2.40", "next_site_eV": 1.73, "neighbours_there_Å": "O 1.81, O 1.88, O 2.18, Si 2.48, O 2.71", "guest_moves_Å": 1.7, "film's_largest_move_Å": 1.9, "lesser_sites_passed": 2}, {"top_eV": 2.53, "top_is": "the highest point of a pull or a band, as no saddle converged", "neighbours_at_the_top_Å": "O 1.91, O 2.17, O 2.32, O 2.32, O 2.43", "next_site_eV": 0.75, "neighbours_there_Å": "O 1.92, O 2.22, O 2.26, O 2.29, O 2.34", "guest_moves_Å": 0.5, "film's_largest_move_Å": 1.3, "lesser_sites_passed": 2}, {"top_eV": 2.96, "neighbours_at_the_top_Å": "O 2.00, O 2.09, O 2.25, O 2.26, O 2.57", "next_site_eV": 2.61, "neighbours_there_Å": "O 2.02, O 2.16, O 2.22, O 2.22, O 2.50", "guest_moves_Å": 0.7, "film's_largest_move_Å": 1.6}, {"top_eV": 2.43, "neighbours_at_the_top_Å": "O 2.16, O 2.17, O 2.25, O 2.58, O 2.79", "next_site_eV": 1.54, "neighbours_there_Å": "O 2.20, O 2.21, O 2.77", "guest_moves_Å": 4.7, "film's_largest_move_Å": 0.7, "lesser_sites_passed": 2}, {"top_eV": 2.2, "neighbours_at_the_top_Å": "O 2.19, O 2.27", "next_site_eV": 1.64, "neighbours_there_Å": "O 2.17, O 2.30, O 2.38, O 2.38, O 2.67, O 2.67", "guest_moves_Å": 6.3, "film's_largest_move_Å": 0.3, "lesser_sites_passed": 3}], "film's_bonds_changed_at_the_end": {"made": {"Si–C": 1, "Si–O": 1}}, "lasting_change_in_the_film_eV": 0.0}}, "cell 3": {"search": "15 paths that a learned potential proposed, 1069 pulls (112 of them drawing together atoms of the film that had lost a bond) and 38 bands met 298 sites and 98 converged saddles, in 31,013 force calls, of which the last 7,535 gained little or nothing.", "barrier_eV": {"r²SCAN": 2.9, "r²SCAN+rVV10": 2.91, "PBEsol": 3.07, "HSE06": 2.75, "DD-PBE0": 2.71}, "r²SCAN": {"lowest_site": {"film's_bonds_changed": {"broken": {"Si–C": 2}}, "neighbours_Å": "O 2.11, C 2.12, C 2.15, O 2.23, O 2.60", "guest's_Bader_charge_e": 1.78, "cell's_moment_μB": 1.0, "guest's_Hirshfeld_moment_μB": 0.96, "highest_filled_level": {"over_the_film's_valence_edge_eV": 0.83, "share_on_the_guest": 0.82}, "lowest_empty_level": {"over_the_film's_valence_edge_eV": 2.25, "share_on_the_guest": 0.77}, "film's_strain_energy_eV": 3.99, "atoms_within_3.6_Å_of_the_guest_xyz": "O 1.60 -0.65 1.21; C 0.26 2.01 0.62; C -2.15 -0.08 -0.01; O -0.63 -2.02 0.69; O -1.05 1.62 -1.74; Si -2.21 0.40 -1.79; Si -2.30 -1.77 0.59; Si -1.01 2.75 -0.51; Si -0.19 1.93 2.41; O 1.79 -2.43 -0.73; Si 2.20 -2.15 0.81; O -1.53 -0.80 -2.73; Si -2.78 1.22 1.20; O 0.63 0.74 3.18; O -1.76 1.44 2.48; Si 1.90 2.83 0.48; Si 1.98 -0.10 2.89"}, "highest_top": {"distance_from_the_lowest_site_Å": 1.8, "film's_bonds_changed_since_then": {"made": {"Si–O": 3, "Si–C": 1}}, "neighbours_Å": "O 2.27, O 2.27, C 2.29, O 2.30, Si 2.41", "guest's_Bader_charge_e": 1.41, "cell's_moment_μB": 1.0, "guest's_Hirshfeld_moment_μB": 1.15, "highest_filled_level": {"over_the_film's_valence_edge_eV": 2.05, "share_on_the_guest": 0.35}, "lowest_empty_level": {"over_the_film's_valence_edge_eV": 3.35, "share_on_the_guest": 0.74}, "film's_strain_energy_eV": 2.57, "atoms_within_3.6_Å_of_the_guest_xyz": "O 1.74 1.41 0.39; O -2.02 0.87 -0.58; C -0.77 1.32 1.71; O 0.60 -1.37 1.75; Si -1.09 -0.97 1.92; Si 0.85 2.11 1.67; Si -2.07 2.04 0.67; Si -3.14 -0.39 -0.45; O -2.48 -1.57 -1.45; C -3.14 -0.83 1.35; O 1.04 -3.39 0.37"}, "hops": [{"top_eV": 2.9, "neighbours_at_the_top_Å": "O 2.27, O 2.27, C 2.29, O 2.30, Si 2.41", "next_site_eV": 1.08, "neighbours_there_Å": "O 1.77, O 1.78, O 2.12, Si 2.45, C 2.50", "guest_moves_Å": 2.5, "film's_largest_move_Å": 3.4, "lesser_sites_passed": 6}, {"top_eV": 2.84, "neighbours_at_the_top_Å": "O 1.90, O 2.30, O 2.48, O 2.79", "next_site_eV": 1.8, "neighbours_there_Å": "O 1.83, O 1.89", "guest_moves_Å": 3.9, "film's_largest_move_Å": 1.7, "lesser_sites_passed": 8}, {"top_eV": 2.23, "neighbours_at_the_top_Å": "O 1.93, O 1.95", "next_site_eV": 1.25, "neighbours_there_Å": "O 1.85, O 1.97, Si 2.44", "guest_moves_Å": 1.2, "film's_largest_move_Å": 1.6, "lesser_sites_passed": 1}, {"top_eV": 2.28, "neighbours_at_the_top_Å": "O 1.89, Si 3.00", "next_site_eV": 1.15, "neighbours_there_Å": "O 1.89, O 2.08, O 2.35, Si 2.46, O 2.50", "guest_moves_Å": 4.1, "film's_largest_move_Å": 0.9, "lesser_sites_passed": 1}, {"top_eV": 2.51, "top_is": "a site with next to no barrier beside it", "neighbours_at_the_top_Å": "O 1.88, O 2.16, O 2.23, Si 2.31, O 2.40", "next_site_eV": 0.44, "neighbours_there_Å": "O 1.85, O 1.94, O 2.08, O 2.11", "guest_moves_Å": 1.8, "film's_largest_move_Å": 2.1, "lesser_sites_passed": 3}, {"top_eV": 2.17, "neighbours_at_the_top_Å": "O 1.89, O 2.11, O 2.13, O 2.23, Si 2.36, C 2.81, O 2.82", "next_site_eV": 2.11, "neighbours_there_Å": "O 1.85, O 2.19, O 2.24, Si 2.32, O 2.32, O 2.34, C 2.87", "guest_moves_Å": 2.0, "film's_largest_move_Å": 1.5, "lesser_sites_passed": 2}], "film's_bonds_changed_at_the_end": {"broken": {"Si–O": 1}, "made": {"Si–C": 2}}, "lasting_change_in_the_film_eV": -2.81}}}, "doubts": ["Some of these results are doubtful; see the notes after them."], "notes_on_the_results": {"doubts": ["At the highest top in cell 1, in r²SCAN, r²SCAN+rVV10, PBEsol, HSE06 and DD-PBE0, an electron lies in the film, away from the guest.", "At the highest top in cell 1, the state in r²SCAN, r²SCAN+rVV10, PBEsol, HSE06 and DD-PBE0 has a moment of about 3 μB, but the structure was found with 1.", "In the single step over the highest top in cell 1, one of the film's atoms moves 0.7 Å, and the guest only 0.1 Å. That may be what frees the guest, or a lower chain may avoid it.", "At the highest top in cell 2, in r²SCAN, r²SCAN+rVV10, PBEsol and HSE06, an electron lies in the film, away from the guest.", "At the highest top in cell 2, in DD-PBE0, much of the spin lies in the film, away from the guest.", "In cell 2 the guest leaves the film damaged, so a lower way probably exists, which may be a collective one.", "In the single step over the highest top in cell 3, one of the film's atoms moves 1.3 Å, and the guest only 0.1 Å. That may be what frees the guest, or a lower chain may avoid it."]}, "run_times": ["further relaxations at one charge, in r²SCAN at the searches' cutoff, in our DFT code, 3 runs (117 atoms): 165 to 191 s each on one H100.", "a stretch of the search for hops, in r²SCAN at the searches' cutoff, in our DFT code, 10 runs (117 atoms): 203 to 4,239 s each on one H100.", "searches for saddles and their ends with a learned potential, and not DFT, 6 runs (117 atoms): 231 to 596 s each on one shared H100.", "saddles from proposed paths, in r²SCAN at the searches' cutoff, in our DFT code, 3 runs (117 atoms): 682 to 814 s each on one H100.", "single points in r²SCAN, with the search for lower states, in our DFT code, 11 runs (116 to 117 atoms): 68 to 1,275 s each on 8 vCPUs (AMD EPYC 9755).", "single points in r²SCAN, then r²SCAN+rVV10, then PBEsol, with the search for lower states, in our DFT code, 7 runs (117 atoms): 208 to 542 s each on 8 vCPUs (AMD EPYC 9755).", "single points in HSE06, then DD-PBE0, with the search for lower states, in our DFT code, 7 runs (117 atoms): 31 to 61 s each on one H100.", "relaxations of the film with the guest taken out, in r²SCAN at the searches' cutoff, in our DFT code, 3 runs (116 atoms): 182 to 328 s each on 4 vCPUs (AMD EPYC 9755).", "bands that could complete a lower chain, in r²SCAN at the searches' cutoff, in our DFT code, 2 runs (117 atoms): 200 to 202 s each on one H100."]}